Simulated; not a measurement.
{"formula": "Ag2CoCr2S6", "space_group": "C2/m", "property": "lattice thermal conductivity", "of": {"temperature_K": 300}, "method": {"name": "the phonons' Boltzmann equation with three-phonon, four-phonon and isotope scattering but none by electrons or spins, and wave-like tunnelling between branches, on forces from r²SCAN", "program": "The DFT code, phono3py 4.13 and FourPhonon 1.3, with our own scripts for the force constants", "known_error": "In our test of r²SCAN near 300 K on 44 crystals that are bonded in three dimensions, it lay typically 13% above single crystals' measured values and 50% above polycrystals', and one in ten was off by a factor of 2. None of those was a metal or a magnet, or held hydrogen."}, "notes": ["The crystal is taken as perfectly ordered, and any mixing of its elements on one kind of site, as in a solid solution, would usually lower the conductivity, and greatly if their masses differ widely.", "The conductivity is a mean over directions, for the perfect lattice as it is at 0 K, whether or not that survives to this temperature.", "The force constants were fitted to the forces in 126 randomly displaced supercells, without the long-range forces of Born charges, which need a gap.", "The forces are those of the ferromagnetic state that was calculated, at 0 K. Heat that the spins carry is left out, and so is their scattering of phonons. That scattering would lower the lattice's part, above all where the spins are disordered.", "In r²SCAN the crystal has no gap, or one of under 0.1 eV. Heat that electrons carry, which is most of a good metal's, is left out, and so is their scattering of phonons. In our test, InAs, InSb and black phosphorus, whose calculated gaps are under 0.1 eV, came within 13% of their measured conductivities. Cu, TiC and θ-TaN came within 15% of the lattice's part in published calculations that have that scattering, but W was 4 times as high. Al was about 2 to 3.5 times as high as published even without it. TiN, HfN, TaC and NbC, which were checked for their high values, were 4 to 9 times as high as published lattice parts.", "The strongest bonds set the cubic forces' share, which says little of a loosely held atom.", "The carriers' medians are weighted by the heat that each mode carries, and that of the free path needn't be the product of the other two. These medians follow whichever modes still carry the heat, so more scattering can raise them.", "Branches are counted from the lowest at each wavevector.", "The phonons' mesh has 810 wavevectors, and a listed mode's share of the heat is that of all its equivalent wavevectors together. The modes nearest Γ also stand for the longer waves that the mesh misses, so their shares, and those of the lowest frequencies, depend on the mesh. The four-phonon rates are sampled at random, so the lifetime and share of a mode that is scattered mostly that way can be far off.", "Tunnelling between branches is in the conductivity, and is left out of the shares of the heat and of the medians.", "An element's sites are numbered in the order in which the structure lists them.", "The heat capacity and the diffusivity too are the vibrations' alone.", "The supercells' electrons are smeared by 0.2 eV, which weakens any anomaly that comes from the Fermi surface.", "Wavevectors q are in the reciprocal axes of the conventional cell.", "The remaining notes are on the crystal's structure and ground state.", "r²SCAN can give a metal moments that are too large, or that the real one lacks, and can choose the wrong order."], "caution": "Some of these results are doubtful; see the notes after them.", "values": {"conductivity_W_per_m_K": 7.3, "conductivity_by_axis_W_per_m_K": {"a": 6.5, "b": 6.1, "c": 8.8}, "principal_conductivities_W_per_m_K": [5.9, 6.1, 10], "isotopically_pure_conductivity_W_per_m_K": 7.4, "conductivity_in_100_nm_grains_W_per_m_K": 4.7, "conductivity_by_axis_within_one_100_nm_grain_W_per_m_K": {"a": 4.8, "b": 4.6, "c": 4.3}, "frequency_below_which_heat_is_carried_in_100_nm_grains_cm-1": {"50%": 93, "90%": 179}, "percent_of_heat_by_the_lowest_three_branches_in_100_nm_grains": 13, "lattice_thermal_diffusivity_mm2_per_s": 3.9, "isochoric_heat_capacity_MJ_per_m3_K": 1.9, "heat_carriers": {"median_free_path_nm": 26, "median_speed_km_per_s": 3.0, "median_lifetime_ps": 8.9, "percent_of_heat_capacity_that_carries_half_the_heat": 2.0}, "frequency_below_which_heat_is_carried_cm-1": {"50%": 72, "90%": 159}, "percent_of_heat_by_frequency_cm-1": {"0 to 20": 20, "20 to 40": 15, "40 to 60": 7, "60 to 80": 13, "80 to 100": 15, "100 to 120": 10, "120 to 140": 5, "140 to 160": 5, "160 to 180": 3, "180 to 200": 2, "over 200": 4}, "percent_of_heat_by_branch": {"1": 27, "2": 4, "3": 1, "4": 8, "5": 15, "6": 13, "7 to 33": 32}, "modes_that_carry_the_most_heat": [{"branch": 1, "at": "q = (1/9, 0, 0)", "equivalent_wavevectors": 2, "frequency_cm-1": 11, "speed_km_per_s": 4.8, "lifetime_ps": 240, "percent_of_heat": 7.1}, {"branch": 1, "at": "q = (1/9, 1/5, 0)", "equivalent_wavevectors": 4, "frequency_cm-1": 14, "speed_km_per_s": 4.3, "lifetime_ps": 130, "percent_of_heat": 5.3}, {"branch": 1, "at": "q = (1/9, 1/5, −1/9)", "equivalent_wavevectors": 4, "frequency_cm-1": 22, "speed_km_per_s": 5.0, "lifetime_ps": 66, "percent_of_heat": 3.4}, {"branch": 4, "at": "q = (0, 0, 1/9)", "equivalent_wavevectors": 2, "frequency_cm-1": 32, "speed_km_per_s": 6.1, "lifetime_ps": 52, "percent_of_heat": 1.9}, {"branch": 4, "at": "q = (0, 1/5, 1/9)", "equivalent_wavevectors": 4, "frequency_cm-1": 35, "speed_km_per_s": 4.3, "lifetime_ps": 41, "percent_of_heat": 1.6}, {"branch": 1, "at": "q = (0, 1/5, 1/9)", "equivalent_wavevectors": 4, "frequency_cm-1": 19, "speed_km_per_s": 2.5, "lifetime_ps": 110, "percent_of_heat": 1.5}, {"branch": 1, "at": "q = (1/9, 0, −1/9)", "equivalent_wavevectors": 2, "frequency_cm-1": 18, "speed_km_per_s": 2.6, "lifetime_ps": 160, "percent_of_heat": 1.3}, {"branch": 1, "at": "q = (1/9, 0, 1/9)", "equivalent_wavevectors": 2, "frequency_cm-1": 19, "speed_km_per_s": 2.6, "lifetime_ps": 140, "percent_of_heat": 0.9}], "heat_capacity_weighted_anharmonic_linewidth_percent_of_frequency": 2.7, "that_linewidth_without_four_phonon_scattering_percent": 0.6, "cubic_forces_at_classical_thermal_displacements_percent_of_harmonic": 18, "four_phonon_percent_of_heat_carrying_phonons_scattering": 16, "tunnelling_percent_of_conductivity": 2}, "structure": {"cell": {"a": 5.973, "b": 9.988, "c": 7.274, "beta": 100.34}, "sites": [["Ag", "4g", 0, 0.1558, 0], ["Co", "2c", 0, 0, 0.5], ["Cr", "4h", 0, 0.3483, 0.5], ["S", "4i", 0.3507, 0, 0.6891], ["S", "8j", 0.1223, 0.163, 0.3278]], "relaxed_in": "r²SCAN", "starting_structure": "a calculated one from the Alexandria database"}, "ground_state": {"method": "r²SCAN", "program": "dft", "energy_above_hull_meV_per_atom": 68, "magnetic_order": "ferromagnetic", "kind_of_order_is_decided_in_this_method": false}, "notes_on_the_results": {"notes": ["The direction of the lowest principal value lies 23° from a.", "The conductivity would be 55% higher without four-phonon scattering, and 1% lower in the relaxation-time approximation. The rise without four-phonon scattering is more than those collisions' share suggests, partly since it rests on modes with little other scattering, which are sampled coarsely.", "Our own correction for the longest sound waves, which phono3py's mesh samples poorly, gives 10% of the conductivity.", "The grains' walls are taken to scatter every phonon. The conductivity in grains includes 0.17 W/(m K) of tunnelling, which was calculated again with the walls' scattering added to the modes' widths. The values by axis within one grain include tunnelling.", "By the fitted force constants, the lowest optical mode at Γ is 31 cm⁻¹, moving the atoms mostly along a, with 99% of its kinetic energy on Ag; and the lowest mode of the waves that double the cell, at q = (0, 0, 1/2), is 15 cm⁻¹, moving the atoms mostly along a, with 53% of its kinetic energy on S (34% on S2 and 19% on S1), 30% on Cr and 17% on Co. Under 40 cm⁻¹ the fit can be off by tens of cm⁻¹, and can hide a weak instability. A mode can be low because its atoms are heavy, so these shares needn't show which atom is held most loosely.", "In its harmonic spectrum, by frozen waves, a mode at Γ or on the zone's boundary is too soft, beside the calculation's noise, to be sure of its frequency or that it's real.", "The remaining notes are on the crystal's structure and ground state.", "The magnetic order is undecided, since the lowest states are too close to rank with confidence.", "The ground state's bands, in r²SCAN, touch or overlap only slightly, and that functional can close a real gap."]}, "run_times": {"this_property": ["Drawing of randomly displaced supercells: 2 s on 4 vCPUs (AMD EPYC).", "r²SCAN single point, 132 runs (spin-polarised): from 32 s (33 atoms, 24 k-points) to 11 min (55 atoms, 30 k-points) on 16 vCPUs (Intel Xeon), summing to 3.9 h.", "phono3py and FourPhonon, phonon Boltzmann transport with three-phonon scattering and randomly sampled four-phonon processes, after a fit of force constants to given forces (11 atoms, 810 three-phonon q-points): 6.8 min on 16 vCPUs (AMD EPYC).", "Together these used 64 vCPU-hours."]}}